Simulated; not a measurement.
{"series": "one dangling bond's passivants (at H116, a dangling bond on Si, backed by two Ge and one Si) in a stack of HfO₂/SiO₂ on Si₀.₇₅Ge₀.₂₅(001), by the passivant", "what_changes": "the passivant", "about": "These values are gathered from the members' own records, and the series may have further members that aren't given here. A pair of members is compared in the methods that have both. The methods disagree on it if two put it in opposite orders, each by more than any stated margin, and it's otherwise too close to tell if one is within that margin. Signs are counted likewise. A percentage is null where the mean size is within the margin. Agreement between methods doesn't show that they're right.", "quantities": [{"quantity": "the energy that passivation takes up, in eV, with atoms exchanged with their elements and the Fermi level at mid-gap in Si₀.₇₅Ge₀.₂₅"}, {"quantity": "the level 0/−1 with the passivant, in eV over the valence edge of Si₀.₇₅Ge₀.₂₅", "methods_and_checks": ["Plane-wave PAW DFT, with waves that fade out about a cutoff of 510 eV and end at 561, the one k-point (¼, ¼, ¼) and 0.01 eV of Gaussian smearing. The meta-GGA r²SCAN and the screened hybrid HSE06 each relaxed all the atoms, at a fixed lattice. The learned potential PET-MAD proposed the forms. Each defect is in its lowest held charge, and a group such as OH is whole unless a note says otherwise. A layer's band edges are calculated apart, in the same functional on a k-mesh, and lined up by the potential at its inner atoms. They are the bulk material's, and lack a thin layer's confinement, though a monolayer's are those of the lone sheet. A crystal's have r²SCAN's shift from spin–orbit coupling, which nothing else has, and a glass's lie in the tails of its bands. Against 10 measured activation energies of H₂'s reaction with dangling bonds and of the H's loss, with zero-point terms, HSE06 was 0.35 eV off on average (16% of their size). That missed our marks, but beat predicting no change between like cases. The others' mean misses were: HISS 0.36 eV (17%), r²SCAN 0.39 eV (18%). At the Si and Ge of a channel, its barriers counted from H₂ in the gas were on average 0.33 eV too low (21%), and its energies to free an H atom 0.48 eV too high (18%). Some of the measured barriers count from H₂ dissolved in the oxide, which could move that first error by 0.1 eV (6%) either way. Those are all in Si, SiGe, SiC or SiO₂, and no other material's, passivant's or step's energy was checked. r²SCAN's anharmonic X–H stretches were on average 2.6% from 12 measured ones, some of them on free surfaces. That failed our check, as it did no better between like cases than predicting no change. Against 10 measured levels of dangling bonds at Si and SiC under SiO₂, HSE06 was 0.58 eV off on average (28% of the gap). That failed our check, as it did no better between like cases than predicting no change. On Si its +1/0 levels were on average 0.31 eV too low (28%), and its 0/−1 levels 0.13 eV too high (12%). On SiC those of a C adatom over a second-layer C, which may not be the measured centre, were 2.01 eV too high (62%). Against 46 measured levels of main-group defects in bulk crystals, placed in the middle of such stacks' channels, HSE06 gave a value for 43, and was 0.13 eV off on average (7% of the gap). That missed our marks, but beat predicting no change between like cases. Against 24 measured levels of transition metals placed likewise, HSE06 was 0.18 eV off on average (13% of the gap). That passed our check. Against 9 measured levels in insulators, which are less surely assigned, HSE06 gave a value for 7, and was 0.54 eV off on average (8% of the insulator's calculated gap), mostly too low. That missed our marks, but beat predicting no change between like cases. Against 36 measured valence offsets at insulators, HSE06 was 0.73 eV off on average (36% of their size), mostly too low. That missed our marks, but beat predicting no change between like cases. HSE06's isotropic hyperfine couplings were a median of 22% from 9 measured ones. That missed our marks, but beat predicting no change between like cases. For HfO₂/SiO₂ on Si₀.₇₅Ge₀.₂₅(001), the HSE06 barrier for holes from amorphous HfO₂ into amorphous SiO₂, as a mean over its interfaces, is 0.54 eV (53%) under the median of 2 laboratories' measurements. "], "members": [{"member": "Al in place of the Si", "note": "In HSE06 these two charges are never the lowest together. With the passivant: In HSE06's charge −2 every held start rebonded, so that the defect left the site at which it was made, or spread into the glass. A level to a charge that stayed includes that rearrangement, which needn't be undone when the carrier returns.", "HSE06": 1.09, "HISS": 1.36, "TASK": 1.01, "r²SCAN": 0.76}, {"member": "B in place of the Si", "HSE06": 0.63, "HISS": 0.88, "TASK": 0.51, "r²SCAN": 0.33}, {"member": "S", "note": "In HSE06 these two charges are never the lowest together. The stack was built round an H atom at this site, so a larger passivant may have less room than one that was there as the insulator grew. In HSE06 the passivant isn't only a cap, as it also bonds to other atoms: in charge +1, Ge16; in charge 0, Si1; in charge −1, Si131. Such a charge's energies aren't those of one bond. With the passivant: In charge +1 the atoms ended in different forms in HSE06 and r²SCAN, so part of their difference is one of structure. With the passivant: In HSE06's charge 0 the defect's rebonding has left Ge10 short of a bond, about 6 Å away and 1.9 Å into the Si₀.₇₅Ge₀.₂₅ from interface 4, the lower (001) face of Si₀.₇₅Ge₀.₂₅ under SiO₂. In charge 0 an unpaired electron is centred there. A carrier on such an atom counts as staying at the defect, but the place given doesn't follow it there.", "HSE06": -0.23, "HISS": -0.11, "TASK": -0.67, "r²SCAN": -0.39}], "agreement": {"margin": 0.05, "HISS against HSE06": {"on_each_member's_sign": {"agree": 3, "disagree": 0}, "on_each_pair's_order": {"agree": 3, "disagree": 0}, "mean_difference": 0.213, "mean_absolute_difference_as_percent_of_the_mean_size": 32.8, "mean_absolute_difference_in_changes_between_members_as_percent_of_their_mean_size": 11.4}, "TASK against HSE06": {"on_each_member's_sign": {"agree": 3, "disagree": 0}, "on_each_pair's_order": {"agree": 3, "disagree": 0}, "mean_difference": -0.213, "mean_absolute_difference_as_percent_of_the_mean_size": 32.8, "mean_absolute_difference_in_changes_between_members_as_percent_of_their_mean_size": 27.3}, "r²SCAN against HSE06": {"on_each_member's_sign": {"agree": 3, "disagree": 0}, "on_each_pair's_order": {"agree": 3, "disagree": 0}, "mean_difference": -0.263, "mean_absolute_difference_as_percent_of_the_mean_size": 40.5, "mean_absolute_difference_in_changes_between_members_as_percent_of_their_mean_size": 12.9}}}, {"quantity": "the binding energy against the free atoms or radicals, in eV, with the Fermi level at mid-gap in Si₀.₇₅Ge₀.₂₅", "methods_and_checks": ["Plane-wave PAW DFT, with waves that fade out about a cutoff of 510 eV and end at 561, the one k-point (¼, ¼, ¼) and 0.01 eV of Gaussian smearing. The meta-GGA r²SCAN and the screened hybrid HSE06 each relaxed all the atoms, at a fixed lattice. The learned potential PET-MAD proposed the forms. Each defect is in its lowest held charge, and a group such as OH is whole unless a note says otherwise. A layer's band edges are calculated apart, in the same functional on a k-mesh, and lined up by the potential at its inner atoms. They are the bulk material's, and lack a thin layer's confinement, though a monolayer's are those of the lone sheet. A crystal's have r²SCAN's shift from spin–orbit coupling, which nothing else has, and a glass's lie in the tails of its bands. Against 10 measured activation energies of H₂'s reaction with dangling bonds and of the H's loss, with zero-point terms, HSE06 was 0.35 eV off on average (16% of their size). That missed our marks, but beat predicting no change between like cases. The others' mean misses were: HISS 0.36 eV (17%), r²SCAN 0.39 eV (18%). At the Si and Ge of a channel, its barriers counted from H₂ in the gas were on average 0.33 eV too low (21%), and its energies to free an H atom 0.48 eV too high (18%). Some of the measured barriers count from H₂ dissolved in the oxide, which could move that first error by 0.1 eV (6%) either way. Those are all in Si, SiGe, SiC or SiO₂, and no other material's, passivant's or step's energy was checked. r²SCAN's anharmonic X–H stretches were on average 2.6% from 12 measured ones, some of them on free surfaces. That failed our check, as it did no better between like cases than predicting no change. Against 10 measured levels of dangling bonds at Si and SiC under SiO₂, HSE06 was 0.58 eV off on average (28% of the gap). That failed our check, as it did no better between like cases than predicting no change. On Si its +1/0 levels were on average 0.31 eV too low (28%), and its 0/−1 levels 0.13 eV too high (12%). On SiC those of a C adatom over a second-layer C, which may not be the measured centre, were 2.01 eV too high (62%). Against 46 measured levels of main-group defects in bulk crystals, placed in the middle of such stacks' channels, HSE06 gave a value for 43, and was 0.13 eV off on average (7% of the gap). That missed our marks, but beat predicting no change between like cases. Against 24 measured levels of transition metals placed likewise, HSE06 was 0.18 eV off on average (13% of the gap). That passed our check. Against 9 measured levels in insulators, which are less surely assigned, HSE06 gave a value for 7, and was 0.54 eV off on average (8% of the insulator's calculated gap), mostly too low. That missed our marks, but beat predicting no change between like cases. Against 36 measured valence offsets at insulators, HSE06 was 0.73 eV off on average (36% of their size), mostly too low. That missed our marks, but beat predicting no change between like cases. HSE06's isotropic hyperfine couplings were a median of 22% from 9 measured ones. That missed our marks, but beat predicting no change between like cases. For HfO₂/SiO₂ on Si₀.₇₅Ge₀.₂₅(001), the HSE06 barrier for holes from amorphous HfO₂ into amorphous SiO₂, as a mean over its interfaces, is 0.54 eV (53%) under the median of 2 laboratories' measurements. "], "members": [{"member": "Br", "note": "The stack was built round an H atom at this site, so a larger passivant may have less room than one that was there as the insulator grew.", "HSE06": 2.21, "HISS": 2.29, "r²SCAN": 2.42}, {"member": "CH₃", "note": "The stack was built round an H atom at this site, so a larger passivant may have less room than one that was there as the insulator grew.", "HSE06": 2.07, "HISS": 2.12, "r²SCAN": 2.13}, {"member": "Cl", "note": "The stack was built round an H atom at this site, so a larger passivant may have less room than one that was there as the insulator grew.", "HSE06": 3.03, "HISS": 3.09, "r²SCAN": 3.22}, {"member": "F", "note": "The stack was built round an H atom at this site, so a larger passivant may have less room than one that was there as the insulator grew.", "HSE06": 5.35, "HISS": 5.49, "r²SCAN": 5.52}, {"member": "H", "HSE06": 3.32, "HISS": 3.4, "r²SCAN": 3.34}, {"member": "NH₂", "note": "The stack was built round an H atom at this site, so a larger passivant may have less room than one that was there as the insulator grew. In HSE06 the passivant isn't only a cap, as it also bonds to other atoms: in charge 0, Si131. Such a charge's energies aren't those of one bond.", "HSE06": 3.22, "HISS": 3.25, "r²SCAN": 3.25}, {"member": "O", "note": "At mid-gap HSE06 has the charge 0 when bare, and −1 with the passivant. The stack was built round an H atom at this site, so a larger passivant may have less room than one that was there as the insulator grew. In HSE06 the passivant isn't only a cap, as it also bonds to other atoms: in charge −1, Si131. Such a charge's energies aren't those of one bond.", "HSE06": 7.51, "HISS": 7.58, "r²SCAN": 7.77}, {"member": "OH", "note": "The stack was built round an H atom at this site, so a larger passivant may have less room than one that was there as the insulator grew.", "HSE06": 4.2, "HISS": 4.31, "r²SCAN": 4.32}, {"member": "S", "note": "At mid-gap HSE06 has the charge 0 when bare, and −1 with the passivant. The stack was built round an H atom at this site, so a larger passivant may have less room than one that was there as the insulator grew. In HSE06 the passivant isn't only a cap, as it also bonds to other atoms: in charge +1, Ge16; in charge 0, Si1; in charge −1, Si131. Such a charge's energies aren't those of one bond. With the passivant: In charge +1 the atoms ended in different forms in HSE06 and r²SCAN, so part of their difference is one of structure. With the passivant: In HSE06's charge 0 the defect's rebonding has left Ge10 short of a bond, about 6 Å away and 1.9 Å into the Si₀.₇₅Ge₀.₂₅ from interface 4, the lower (001) face of Si₀.₇₅Ge₀.₂₅ under SiO₂. In charge 0 an unpaired electron is centred there. A carrier on such an atom counts as staying at the defect, but the place given doesn't follow it there.", "HSE06": 3.6, "HISS": 3.5, "r²SCAN": 3.82}, {"member": "SH", "note": "The stack was built round an H atom at this site, so a larger passivant may have less room than one that was there as the insulator grew.", "HSE06": 2.14, "HISS": 2.2, "r²SCAN": 2.31}], "agreement": {"margin": 0.05, "all methods": {"on_each_member's_sign": {"agree": 10, "disagree": 0}, "on_each_pair's_order": {"agree": 44, "disagree": 0, "too_close_to_tell": 1}}, "HISS against HSE06": {"on_each_member's_sign": {"agree": 10, "disagree": 0}, "on_each_pair's_order": {"agree": 45, "disagree": 0}, "mean_difference": 0.058, "mean_absolute_difference_as_percent_of_the_mean_size": 2.1, "mean_absolute_difference_in_changes_between_members_as_percent_of_their_mean_size": 3.5}, "r²SCAN against HSE06": {"on_each_member's_sign": {"agree": 10, "disagree": 0}, "on_each_pair's_order": {"agree": 44, "disagree": 0, "too_close_to_tell": 1}, "mean_difference": 0.145, "mean_absolute_difference_as_percent_of_the_mean_size": 4.0, "mean_absolute_difference_in_changes_between_members_as_percent_of_their_mean_size": 5.3}}}]}